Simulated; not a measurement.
{"formula": "Ca5Y3Mn3Ti5O24", "space_group": "P1", "property": "electric field gradients and quadrupole couplings", "method": {"name": "r²SCAN+U (U = 1.7 eV on Mn and 1.4 eV on Ti)", "program": "dft", "known_error": "In our tests on 74 crystals, none a known magnet or with a U, 83 quadrupole couplings lay typically 10% from the measured ones, but small ones can be far off, and in four salts with nearly degenerate d orbitals Fe's Mössbauer splittings were mostly 1.6 to 3 times too large."}, "notes": ["The gradients are for atoms at rest. Vzz is the tensor's principal value of largest size. A coupling is the size of eQVzz/h, for the isotope's tabulated quadrupole moment Q (Stone, IAEA, INDC(NDS)-0833, 2021). A site's number counts its element's sites in the structure's order.", "The gradients are those of the magnetic state, whose order, uneven filling of the orbitals or slight distortion can give a site a gradient or an asymmetry that the structure's symmetry forbids. Where it makes a site's atoms differ, the largest is given. An NQR line leaves out the hyperfine field of that order, which would split it.", "The remaining notes are on the crystal's structure and ground state.", "In our tests on oxides, the gap in r²SCAN with a U missed measured ones by 0.5 eV on average, and was about as often too wide as too narrow.", "r²SCAN+U can choose the wrong magnetic order, or give one to a crystal that really has none."], "caution": "Some of these results are doubtful; see the notes after them.", "values": {"sites": {"Ca1": {"Vzz_1e21_V_per_m2": -2.77, "asymmetry": 0.19, "isotope": "43Ca", "quadrupole_coupling_size_MHz": 2.73, "highest_NQR_line_MHz": 0.584}, "Ca2": {"Vzz_1e21_V_per_m2": -2.39, "asymmetry": 0.61, "isotope": "43Ca", "quadrupole_coupling_size_MHz": 2.36, "highest_NQR_line_MHz": 0.486}, "Ca3": {"Vzz_1e21_V_per_m2": -2.7, "asymmetry": 0.23, "isotope": "43Ca", "quadrupole_coupling_size_MHz": 2.66, "highest_NQR_line_MHz": 0.567}, "Ca4": {"Vzz_1e21_V_per_m2": -2.09, "asymmetry": 0.42, "isotope": "43Ca", "quadrupole_coupling_size_MHz": 2.06, "highest_NQR_line_MHz": 0.434}, "Ca5": {"Vzz_1e21_V_per_m2": -2.21, "asymmetry": 0.45, "isotope": "43Ca", "quadrupole_coupling_size_MHz": 2.18, "highest_NQR_line_MHz": 0.458}, "Y1": {"Vzz_1e21_V_per_m2": -6.16, "asymmetry": 0.07}, "Y2": {"Vzz_1e21_V_per_m2": -6.35, "asymmetry": 0.17}, "Y3": {"Vzz_1e21_V_per_m2": -6.85, "asymmetry": 0.07}, "Mn1": {"Vzz_1e21_V_per_m2": -5.97, "asymmetry": 0.66, "Vzz_axis": "towards a neighbouring O", "isotope": "55Mn", "quadrupole_coupling_size_MHz": 47.6, "highest_NQR_line_MHz": 13.3}, "Mn2": {"Vzz_1e21_V_per_m2": 0.89, "asymmetry": 0.75, "Vzz_axis": "at 23° to its shortest bond (to O)", "isotope": "55Mn", "quadrupole_coupling_size_MHz": 7.1, "highest_NQR_line_MHz": 1.96}, "Mn3": {"Vzz_1e21_V_per_m2": -3.33, "asymmetry": 0.93, "Vzz_axis": "towards a neighbouring O", "isotope": "55Mn", "quadrupole_coupling_size_MHz": 26.6, "highest_NQR_line_MHz": 7.11}, "Ti1": {"Vzz_1e21_V_per_m2": -3.56, "asymmetry": 0.6, "isotope": "49Ti", "quadrupole_coupling_size_MHz": 21.3, "highest_NQR_line_MHz": 4.38}, "Ti2": {"Vzz_1e21_V_per_m2": 1.69, "asymmetry": 0.64, "isotope": "49Ti", "quadrupole_coupling_size_MHz": 10.1, "highest_NQR_line_MHz": 2.07}, "Ti3": {"Vzz_1e21_V_per_m2": -2.35, "asymmetry": 0.26, "isotope": "49Ti", "quadrupole_coupling_size_MHz": 14.0, "highest_NQR_line_MHz": 2.98}, "Ti4": {"Vzz_1e21_V_per_m2": -4.74, "asymmetry": 0.19, "isotope": "49Ti", "quadrupole_coupling_size_MHz": 28.3, "highest_NQR_line_MHz": 6.05}, "Ti5": {"Vzz_1e21_V_per_m2": -1.47, "asymmetry": 0.48, "isotope": "49Ti", "quadrupole_coupling_size_MHz": 8.78, "highest_NQR_line_MHz": 1.83}, "O1": {"Vzz_1e21_V_per_m2": 2.01, "asymmetry": 0.33, "isotope": "17O", "quadrupole_coupling_size_MHz": 1.24, "highest_NQR_line_MHz": 0.366}, "O2": {"Vzz_1e21_V_per_m2": 3.99, "asymmetry": 0.08, "isotope": "17O", "quadrupole_coupling_size_MHz": 2.47, "highest_NQR_line_MHz": 0.74}, "O3": {"Vzz_1e21_V_per_m2": 4.71, "asymmetry": 0.44, "isotope": "17O", "quadrupole_coupling_size_MHz": 2.92, "highest_NQR_line_MHz": 0.845}, "O4": {"Vzz_1e21_V_per_m2": 2.22, "asymmetry": 0.61, "isotope": "17O", "quadrupole_coupling_size_MHz": 1.37, "highest_NQR_line_MHz": 0.388}, "O5": {"Vzz_1e21_V_per_m2": -2.48, "asymmetry": 0.79, "isotope": "17O", "quadrupole_coupling_size_MHz": 1.53, "highest_NQR_line_MHz": 0.42}, "O6": {"Vzz_1e21_V_per_m2": 6.78, "asymmetry": 0.61, "isotope": "17O", "quadrupole_coupling_size_MHz": 4.2, "highest_NQR_line_MHz": 1.18}, "O7": {"Vzz_1e21_V_per_m2": 2.38, "asymmetry": 0.61, "isotope": "17O", "quadrupole_coupling_size_MHz": 1.48, "highest_NQR_line_MHz": 0.417}, "O8": {"Vzz_1e21_V_per_m2": -2.02, "asymmetry": 0.22, "isotope": "17O", "quadrupole_coupling_size_MHz": 1.25, "highest_NQR_line_MHz": 0.371}, "O9": {"Vzz_1e21_V_per_m2": 6.35, "asymmetry": 0.05, "isotope": "17O", "quadrupole_coupling_size_MHz": 3.93, "highest_NQR_line_MHz": 1.18}, "O10": {"Vzz_1e21_V_per_m2": 2.29, "asymmetry": 0.32, "isotope": "17O", "quadrupole_coupling_size_MHz": 1.42, "highest_NQR_line_MHz": 0.418}, "O11": {"Vzz_1e21_V_per_m2": 7.0, "asymmetry": 0.13, "isotope": "17O", "quadrupole_coupling_size_MHz": 4.33, "highest_NQR_line_MHz": 1.3}, "O12": {"Vzz_1e21_V_per_m2": 2.07, "asymmetry": 0.37, "isotope": "17O", "quadrupole_coupling_size_MHz": 1.28, "highest_NQR_line_MHz": 0.375}, "O13": {"Vzz_1e21_V_per_m2": 4.9, "asymmetry": 0.07, "isotope": "17O", "quadrupole_coupling_size_MHz": 3.03, "highest_NQR_line_MHz": 0.908}, "O14": {"Vzz_1e21_V_per_m2": 3.51, "asymmetry": 0.29, "isotope": "17O", "quadrupole_coupling_size_MHz": 2.18, "highest_NQR_line_MHz": 0.642}, "O15": {"Vzz_1e21_V_per_m2": 2.48, "asymmetry": 0.68, "isotope": "17O", "quadrupole_coupling_size_MHz": 1.53, "highest_NQR_line_MHz": 0.427}, "O16": {"Vzz_1e21_V_per_m2": -2.39, "asymmetry": 0.79, "isotope": "17O", "quadrupole_coupling_size_MHz": 1.48, "highest_NQR_line_MHz": 0.405}, "O17": {"Vzz_1e21_V_per_m2": 6.05, "asymmetry": 0.35, "isotope": "17O", "quadrupole_coupling_size_MHz": 3.74, "highest_NQR_line_MHz": 1.1}, "O18": {"Vzz_1e21_V_per_m2": -1.98, "asymmetry": 0.91, "isotope": "17O", "quadrupole_coupling_size_MHz": 1.22, "highest_NQR_line_MHz": 0.329}, "O19": {"Vzz_1e21_V_per_m2": 2.25, "asymmetry": 0.89, "isotope": "17O", "quadrupole_coupling_size_MHz": 1.39, "highest_NQR_line_MHz": 0.375}, "O20": {"Vzz_1e21_V_per_m2": 5.81, "asymmetry": 0.25, "isotope": "17O", "quadrupole_coupling_size_MHz": 3.6, "highest_NQR_line_MHz": 1.07}, "O21": {"Vzz_1e21_V_per_m2": 2.35, "asymmetry": 0.98, "isotope": "17O", "quadrupole_coupling_size_MHz": 1.45, "highest_NQR_line_MHz": 0.386}, "O22": {"Vzz_1e21_V_per_m2": 4.0, "asymmetry": 0.28, "isotope": "17O", "quadrupole_coupling_size_MHz": 2.48, "highest_NQR_line_MHz": 0.732}, "O23": {"Vzz_1e21_V_per_m2": 3.68, "asymmetry": 0.4, "isotope": "17O", "quadrupole_coupling_size_MHz": 2.28, "highest_NQR_line_MHz": 0.663}, "O24": {"Vzz_1e21_V_per_m2": 1.96, "asymmetry": 0.15, "isotope": "17O", "quadrupole_coupling_size_MHz": 1.22, "highest_NQR_line_MHz": 0.363}}}, "structure": {"cell": {"a": 5.338, "b": 5.558, "c": 15.143, "alpha": 90.11, "beta": 90.16, "gamma": 90.49}, "sites": [["Ca", "1a", 0, 0, 0], ["Ca", "1a", -0.008, 0.9932, 0.4957], ["Ca", "1a", 0.472, 0.4981, 0.4964], ["Ca", "1a", 0.4905, 0.3997, 0.7446], ["Ca", "1a", 0.9737, 0.8977, 0.7438], ["Y", "1a", 0.471, 0.5107, 0.0009], ["Y", "1a", 0.5006, 0.3722, 0.2461], ["Y", "1a", 0.9655, 0.8727, 0.2466], ["Mn", "1a", 0.4761, 0.938, 0.372], ["Mn", "1a", 0.4827, 0.9428, 0.1223], ["Mn", "1a", 0.9875, 0.4383, 0.1215], ["Ti", "1a", 0.4898, 0.9593, 0.8725], ["Ti", "1a", 0.4823, 0.9516, 0.6191], ["Ti", "1a", 0.9772, 0.4537, 0.8719], ["Ti", "1a", 0.9912, 0.4386, 0.3724], ["Ti", "1a", 0.9786, 0.4494, 0.6207], ["O", "1a", 0.063, 0.4648, 0.7474], ["O", "1a", 0.0914, 0.473, 0.2461], ["O", "1a", 0.1711, 0.7448, 0.3921], ["O", "1a", 0.1897, 0.7325, 0.601], ["O", "1a", 0.1969, 0.7276, 0.8971], ["O", "1a", 0.1999, 0.7492, 0.0975], ["O", "1a", 0.275, 0.2327, 0.6009], ["O", "1a", 0.2815, 0.2615, 0.3918], ["O", "1a", 0.2855, 0.2596, 0.0987], ["O", "1a", 0.29, 0.2404, 0.8976], ["O", "1a", 0.3787, 0.971, 0.2501], ["O", "1a", 0.4033, 0.9647, 0.7476], ["O", "1a", 0.5626, 0.9176, 0.4958], ["O", "1a", 0.5778, 0.9112, 0.9943], ["O", "1a", 0.6931, 0.6528, 0.6422], ["O", "1a", 0.6917, 0.6459, 0.8513], ["O", "1a", 0.695, 0.6258, 0.1464], ["O", "1a", 0.6966, 0.6308, 0.3395], ["O", "1a", 0.7731, 0.1528, 0.6424], ["O", "1a", 0.7744, 0.1283, 0.1514], ["O", "1a", 0.7834, 0.1473, 0.8491], ["O", "1a", 0.7853, 0.1434, 0.3438], ["O", "1a", 0.8843, 0.4148, 0.9953], ["O", "1a", 0.8982, 0.4177, 0.4968]], "relaxed_in": "r²SCAN+U (U = 1.7 eV on Mn and 1.4 eV on Ti)", "starting_structure": "a calculated one from the Materials Project"}, "ground_state": {"method": "r²SCAN+U", "program": "dft", "energy_above_hull_meV_per_atom": 15, "magnetic_order": "ferromagnetic", "kind_of_order_is_decided_in_this_method": false}, "notes_on_the_results": {"notes": ["By Löwdin's projections, Mn1's d orbitals hold 5.04 electrons, and dxy + dx²−y² − (dxz + dyz)/2 − dz² is −0.38, with z along the axis of Vzz; Mn2's d orbitals hold 5.06 electrons, and dxy + dx²−y² − (dxz + dyz)/2 − dz² is +0.23, with z along the axis of Vzz; Mn3's d orbitals hold 5.05 electrons, and dxy + dx²−y² − (dxz + dyz)/2 − dz² is −0.30, with z along the axis of Vzz. These counts move charge from anions to cations, so they compare only between sites with like neighbours, and to about 0.03 electron. A positive imbalance makes Vzz more positive, but uneven p orbitals, which aren't counted, often outweigh it.", "Where the asymmetry is near 1, Vzz's sign and axis say little.", "The remaining notes are on the crystal's structure and ground state.", "The magnetic order is undecided, since the lowest states are too close to rank with confidence.", "The electrons with a U may settle in several states, and this is the lowest that a search found in this cell."]}, "run_times": {"this_property": ["r²SCAN+U single point with electric field gradients (40 atoms, 128 k-points, spin-polarised): 3.9 min on 16 vCPUs (AMD EPYC).", "r²SCAN+U single point (40 atoms, 128 k-points, spin-polarised): 5.6 min on 16 vCPUs (AMD EPYC).", "Together these used 2.5 vCPU-hours."]}}